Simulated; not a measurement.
{"formula": "C3H7FeN2O2S", "space_group": "P-1", "property": "altermagnetism and spin splitting", "method": {"name": "r²SCAN+rVV10", "program": "dft", "known_error": "Its classing of a given order agreed with a second analysis for all 137 antiferromagnets in our tests, so it is as sure as the calculated order and structure."}, "notes": ["The remaining notes are on the crystal's structure and ground state.", "Without a U, the gap in r²SCAN+rVV10 of a compound with moments on an open d shell can be several times too narrow.", "r²SCAN+rVV10 can choose the wrong magnetic order, or give one to a crystal that really has none."], "structure": {"cell": {"a": 4.909, "b": 7.698, "c": 9.267, "alpha": 78.15, "beta": 81.43, "gamma": 80.96}, "sites": [["Fe", "2i", 0.0017, 0.1241, 0.3775], ["C", "2i", -0.0034, 0.251, 0.8442], ["C", "2i", 0.0589, 0.719, 0.3166], ["C", "2i", 0.2032, 0.6201, 0.0729], ["O", "2i", 0.4057, 0.5782, 0.6664], ["O", "2i", 0.4171, 0.1054, 0.1369], ["N", "2i", 0.2497, 0.708, 0.6387], ["N", "2i", 0.2568, 0.1054, 0.2431], ["H", "2i", 0.0266, 0.8874, 0.1027], ["H", "2i", 0.0263, 0.5834, 0.3738], ["H", "2i", 0.1697, 0.6434, 0.9564], ["H", "2i", 0.1776, 0.4811, 0.122], ["H", "2i", 0.2121, 0.2684, 0.8485], ["H", "2i", 0.271, 0.738, 0.3253], ["H", "2i", 0.4183, 0.6369, 0.0767], ["S", "2i", 0.182, 0.1291, 0.5813]], "relaxed_in": "r²SCAN+rVV10", "starting_structure": "a measured one from the Crystallography Open Database"}, "values": {"is_altermagnet": false, "largest_spin_moment_within_a_sphere_μB": 0.87}, "ground_state": {"method": "r²SCAN+rVV10", "program": "dft", "energy_above_hull_meV_per_atom": 386, "magnetic_order": "antiferromagnetic"}, "notes_on_the_results": {"notes": ["In the calculated order, spins are opposed in all of the Fe–Fe pairs at 2.65 Å. The real crystal's pattern can be another.", "It isn't an altermagnet, since an inversion takes one spin's atoms to the other's, which makes the two spins' bands the same at every k-point. None of the orders that were searched is one.", "The remaining notes are on the crystal's structure and ground state.", "Its volume ends 6% smaller than in the measured structure from which it began. The calculation leaves out thermal and zero-point expansion."]}}